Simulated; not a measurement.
{"formula": "LaPtCuGe2", "space_group": "I-4m2", "property": "optical response and colour of a metal", "method": {"name": "r²SCAN", "program": "dft", "known_error": "In our tests on 21 metals, its reflectance near 633 nm missed the measured one by 4 percentage points in the median, but by 19 to 28 in copper, TiN and AuAl₂, and in an earlier test by 38 in VN."}, "notes": ["The spectrum is that of independent particles, without local fields or spin–orbit coupling. The free electrons' damping isn't calculated, but taken as 0.1 eV. The transitions between bands are smeared by 0.1 eV, and their lifetimes, which would smooth peaks and dips, are left out.", "A reflectance is a flat surface's at normal incidence, and the colour is that of its mirror reflection in daylight. They and ε are means over polarisations. The film is free-standing and has that mean ε, and the sunlight is AM1.5G. The sphere is far smaller than the wavelength, and a value for a range is a mean over photon energy.", "r²SCAN puts the filled d bands of Cu too high, so any transitions from them begin too low, in a true metal by some tenths of an eV. r²SCAN misplaces the f levels of La, so the transitions from or to them are unreliable.", "The lowest plasmon is taken as the first energy at which ε₁ rises through zero with an ε₂ under 2, or under 5 if that zero is sharp. The strongest peak of energy loss can lie far higher. Over 8 eV ε₁ often grazes zero, so the plasmon can be many eV wide, and another zero could have counted. Its energy hasn't been tested against measurement."], "values": {"unscreened_plasma_energy_of_free_electrons_eV": 5.19, "least_unscreened_plasma_energy_over_polarisations_eV": 4.62, "polarisation_of_plasmon_and_onset": "along c", "lowest_plasmon_eV": 14.4, "interband_onset_eV": null, "reflectance_percent": {"450 nm": 41, "550 nm": 45, "633 nm": 45, "650 nm": 46}, "permittivity_at_633_nm": {"ε1": 1.1, "ε2": 13}, "interband_ε2": {"0.5 eV": 29, "0.75 eV": 24, "1 eV": 21, "1.25 eV": 13, "1.5 eV": 14, "2 eV": 12, "3 eV": 11, "5 eV": 8.9}, "colour_CIELAB": {"L*": 73, "a*": -2, "b*": 3, "C*": 4}, "sunlight_absorbed_by_an_opaque_piece_percent": 46, "daylight_through_a_10_nm_film_percent": 33, "width_of_hyperbolic_range_eV": 0.0, "absorption_of_a_small_sphere_in_water_um2_per_um3": {"400 to 700 nm": 18, "700 to 1350 nm": 8.1}, "mean_interband_ε2_from_800_to_2500_nm": 20}, "structure": {"cell": {"a": 4.302, "c": 10.22}, "sites": [["La", "2a", 0, 0, 0], ["Pt", "2c", 0, 0.5, 0.25], ["Cu", "2d", 0, 0.5, 0.75], ["Ge", "4e", 0, 0, 0.375]], "relaxed_in": "r²SCAN", "starting_structure": "a calculated one from the Alexandria database"}, "ground_state": {"method": "r²SCAN", "program": "dft", "energy_above_hull_meV_per_atom": 37, "magnetic_order": "none"}, "notes_on_the_results": {"notes": ["The free electrons' plasma energy is 5.19 eV (4.6 across c and 6.2 along c). The plasmon is given for light polarised along c, where the crystal conducts best. That polarisation's ε₁ first rises through zero at 2.71 eV, but with an ε₂ of 9.0 that is too damped to count as a plasmon. The lowest zero that is sharp, or has little loss, is the plasmon at 14.40 eV.", "For light polarised along c, the ε₂ of the transitions between bands is already over 1 at 0.3 eV, the lowest energy that is looked at, so no onset is given. A clear window, in which it stays under 1 just above the plasmon, is looked for only where the plasmon lies under 5 eV.", "At 633 nm, by axis, ε is 3.0 + 12i across c and −2.8 + 14i along c. Depending on the polarisation, it reflects 41% across c and 52% along c, a contrast of 11 points.", "The absorption of a small sphere of it in water has no strong, clear peak between 0.5 and 5 eV, but rises to 43 μm² per μm³ by 5 eV. The sphere's plasmon needs ε₁ near −3.5 and a small ε₂.", "From 1.39 eV to 2.70 eV, ε₁ is negative for one polarisation and positive for another, and that is the widest of several such stretches. But to count as hyperbolic it has to be larger in size than ε₂ in both, and no such range is 0.05 eV wide. Within that stretch it comes nearest at 2.08 eV, where ε is 4.9 + 12i across c and −2.9 + 13i along c."]}, "run_times": {"this_property": ["r²SCAN single point with independent-particle optics (5 atoms, 600 k-points, 85 bands, k·p interpolation between the k-points): 84 s on 4 vCPUs (Intel Xeon)."]}}